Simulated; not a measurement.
{"material": "amorphous Hf₀.₇Sn₀.₃O₂ on 4H-SiC", "family": "amorphous insulators on GaN and silicon carbide", "design": {"channel": "4H-SiC", "host": "Hf", "guest": "Sn", "share": 0.3, "nitrogen": 0}, "what": "one cell of amorphous Hf₀.₇Sn₀.₃O₂", "formula": "Hf24Sn10O68", "method": "Quenched from the melt with the learned potential PET-MAD, which also gave the vibrations, and relaxed with its cell in r²SCAN (our DFT code). The gap with vibrations is from one snapshot, so its difference from the gap at rest is noisy. A gap is at Γ. It passes over one filled level for every 20 anions, and up to as many empty ones that are spread over fewer than ten atoms. The optical permittivity is from r²SCAN in VASP.", "check_against_measurements": {"summary": "Barriers for holes were compared with 18 photoemission values from three groups, mostly of simple oxides on GaN. A change of insulator within one group's values was 0.63 eV off, against 1.03 eV for predicting no change, but among the metal oxides alone it was hardly better than predicting no change. Barriers for electrons failed the same check (1.6 eV off, no better than no change), and oxynitrides, the interface's own dipole and the other properties are unchecked.", "properties": {"barrier for holes": {"bar": "missed, with an error in a change of 0.63 eV, where 0.5 was allowed and predicting no change gives 1.03", "least_change_taken_as_resolved": "0.65 eV"}}, "failed": {"barrier for electrons": "an error in a change of 1.63 eV, against a bar of 0.50 and 1.60 for predicting no change"}}, "known_limit": "Against 12 measured cases on GaN and SiC, ten of this method's conduction edges were within about 0.8 eV, as often high as low. MgO's was about 3 eV too low, and that of an oxide of Al and Ti 1.5 eV too high. So a change in the barrier for electrons between insulators was no better than predicting none.", "caveats": ["By our own rule, a cell is partly crystallised if its cations' strongest Bragg peak is over half a perfect crystal's. Glassy ones have 0.15 to 0.4 of it, and some lie between.", "The hybrid's gaps of these glasses can miss those of real films by about 2 eV either way. Silica's is 9.9 eV against a measured 8.9 (Afanas'ev and Stesmans, 2000), and MgO's barriers on GaN are 2.3 eV for holes and 0.1 for electrons, against a measured 1.2 and 2.8 (Supardan and colleagues, 2019)."], "quench_ps": 14.7, "partly_crystallised": true, "density_g_cm3": 7.893, "optical_permittivity_zz": 3.885, "gap_ev": {"r2scan": 3.496, "hse06": 4.547, "dielectric_dependent_pbe0": 5.369, "dielectric_dependent_pbe0_with_vibrations": 5.169}, "cations": {"Hf": {"anions_around": 6.375, "median_bond_angstrom": 2.112}, "Sn": {"anions_around": 5.7, "median_bond_angstrom": 2.051}}, "largest_force_left_ev_angstrom": 0.062, "structure_from_learned_potential": {"lattice_angstrom": [[11.129, 0.0, 0.0], [0.0, 11.129, 0.0], [0.0, 0.0, 11.129]], "sites_fractional": [["Hf", 0.2147, 0.0528, 0.7794], ["Hf", 0.72, 0.5686, 0.087], ["O", 0.0154, 0.3044, 0.0244], ["O", 0.3122, 0.515, 0.0226], ["Sn", 0.6347, 0.2755, 0.5688], ["O", 0.0873, 0.1663, 0.8277], ["O", 0.18, 0.0282, 0.3462], ["Hf", 0.547, 0.1285, 0.33], ["O", 0.3619, 0.9405, 0.0603], ["O", 0.3945, 0.5192, 0.7781], ["Hf", 0.2463, 0.8219, 0.9798], ["O", 0.4099, 0.2494, 0.4068], ["O", 0.6831, 0.6203, 0.2622], ["Sn", 0.1764, 0.9508, 0.5041], ["Sn", 0.2367, 0.1864, 0.2973], ["Hf", 0.8911, 0.5444, 0.6425], ["O", 0.552, 0.5344, 0.0368], ["O", 0.491, 0.1626, 0.6381], ["O", 0.1513, 0.9733, 0.9354], ["O", 0.7409, 0.4291, 0.5762], ["Hf", 0.4059, 0.627, 0.1349], ["O", 0.9593, 0.725, 0.6062], ["O", 0.2455, 0.7198, 0.1493], ["O", 0.4063, 0.6756, 0.3437], ["O", 0.5326, 0.7678, 0.1727], ["O", 0.8842, 0.4076, 0.7785], ["O", 0.1367, 0.4431, 0.8874], ["O", 0.5232, 0.7216, 0.7008], ["Hf", 0.213, 0.4932, 0.7318], ["O", 0.6215, 0.4615, 0.8101], ["Sn", 0.0423, 0.12, 0.9913], ["Hf", 0.9597, 0.4882, 0.9312], ["O", 0.4154, 0.7381, 0.9753], ["Hf", 0.4633, 0.4298, 0.9215], ["Sn", 0.0731, 0.6687, 0.1714], ["O", 0.4292, 0.47, 0.2267], ["O", 0.1142, 0.591, 0.3385], ["O", 0.1164, 0.7997, 0.4245], ["O", 0.7202, 0.9198, 0.0991], ["Sn", 0.0311, 0.7808, 0.7598], ["Hf", 0.6986, 0.7973, 0.7758], ["O", 0.646, 0.167, 0.2004], ["O", 0.7936, 0.4271, 0.9935], ["O", 0.2578, 0.3288, 0.701], ["Hf", 0.4591, 0.4533, 0.3942], ["O", 0.7205, 0.9194, 0.6491], ["O", 0.9132, 0.944, 0.4578], ["O", 0.7973, 0.4451, 0.2109], ["O", 0.0528, 0.5018, 0.1073], ["O", 0.7373, 0.6385, 0.6923], ["Hf", 0.5425, 0.8741, 0.0182], ["O", 0.8952, 0.179, 0.197], ["Hf", 0.9445, 0.3424, 0.1993], ["Hf", 0.74, 0.9637, 0.4857], ["O", 0.2691, 0.6325, 0.6148], ["O", 0.4906, 0.394, 0.5861], ["Hf", 0.8692, 0.8206, 0.0288], ["O", 0.3936, 0.1336, 0.221], ["O", 0.1937, 0.1648, 0.0941], ["Hf", 0.7483, 0.4862, 0.3826], ["O", 0.8796, 0.634, 0.0281], ["O", 0.9397, 0.3754, 0.3787], ["O", 0.8724, 0.5898, 0.4589], ["O", 0.5839, 0.5824, 0.4644], ["O", 0.982, 0.6083, 0.7978], ["O", 0.3209, 0.8369, 0.5327], ["O", 0.0706, 0.48, 0.5982], ["Hf", 0.5493, 0.1098, 0.8133], ["Sn", 0.7696, 0.0929, 0.099], ["Hf", 0.1969, 0.3755, 0.0522], ["O", 0.7001, 0.199, 0.7188], ["O", 0.8777, 0.8357, 0.8437], ["O", 0.2873, 0.4831, 0.4476], ["O", 0.7932, 0.1732, 0.9446], ["O", 0.1964, 0.718, 0.818], ["O", 0.1094, 0.9244, 0.6763], ["O", 0.6193, 0.3494, 0.3873], ["O", 0.5857, 0.9262, 0.8402], ["O", 0.3602, 0.301, 0.0146], ["O", 0.9322, 0.76, 0.2339], ["Hf", 0.5731, 0.5473, 0.6637], ["Hf", 0.2542, 0.6738, 0.4384], ["Hf", 0.1069, 0.4234, 0.4295], ["Sn", 0.3491, 0.7684, 0.7046], ["O", 0.3318, 0.9042, 0.811], ["O", 0.6806, 0.1367, 0.4645], ["O", 0.1848, 0.2621, 0.4603], ["O", 0.0596, 0.7756, 0.0209], ["O", 0.5453, 0.0645, 0.005], ["O", 0.1477, 0.3392, 0.241], ["Hf", 0.5803, 0.7511, 0.3444], ["Hf", 0.7411, 0.3181, 0.8535], ["O", 0.5768, 0.9481, 0.3676], ["O", 0.7409, 0.7921, 0.4224], ["Hf", 0.9298, 0.7671, 0.4229], ["O", 0.6898, 0.7435, 0.9637], ["Sn", 0.3736, 0.1198, 0.0396], ["Sn", 0.3393, 0.2437, 0.5744], ["O", 0.929, 0.9974, 0.0492], ["O", 0.2588, 0.0815, 0.6013], ["O", 0.3674, 0.1263, 0.8508], ["O", 0.5609, 0.2713, 0.8979]]}, "structure_after_r2scan": {"lattice_angstrom": [[10.836, 0.076, -0.066], [0.076, 11.223, 0.337], [-0.066, 0.337, 11.358]], "sites_fractional": [["Hf", 0.2041, 0.0654, 0.7749], ["Hf", 0.725, 0.5597, 0.0916], ["O", 0.0061, 0.3096, 0.0253], ["O", 0.3195, 0.505, 0.0148], ["Sn", 0.6372, 0.2743, 0.5677], ["O", 0.064, 0.1713, 0.8127], ["O", 0.1527, 0.0531, 0.3556], ["Hf", 0.5428, 0.1134, 0.3328], ["O", 0.3595, 0.9369, 0.0573], ["O", 0.3983, 0.5109, 0.7802], ["Hf", 0.2401, 0.8296, 0.971], ["O", 0.4093, 0.2253, 0.4135], ["O", 0.6968, 0.611, 0.2668], ["Sn", 0.1363, 0.9619, 0.5065], ["Sn", 0.2465, 0.1936, 0.3199], ["Hf", 0.8883, 0.5454, 0.6451], ["O", 0.5577, 0.5291, 0.0295], ["O", 0.4913, 0.1659, 0.6449], ["O", 0.1395, 0.9781, 0.9256], ["O", 0.7583, 0.4174, 0.5729], ["Hf", 0.4071, 0.6207, 0.1125], ["O", 0.9696, 0.721, 0.5975], ["O", 0.249, 0.7122, 0.142], ["O", 0.4165, 0.6895, 0.3741], ["O", 0.5306, 0.756, 0.1711], ["O", 0.8933, 0.4098, 0.7816], ["O", 0.1394, 0.4397, 0.885], ["O", 0.5154, 0.7241, 0.7094], ["Hf", 0.2164, 0.4868, 0.7317], ["O", 0.6243, 0.4519, 0.8], ["Sn", 0.0229, 0.1258, 0.9757], ["Hf", 0.96, 0.4909, 0.9343], ["O", 0.4167, 0.743, 0.9646], ["Hf", 0.473, 0.4205, 0.9241], ["Sn", 0.0739, 0.6624, 0.1645], ["O", 0.4355, 0.4894, 0.2373], ["O", 0.1025, 0.609, 0.3438], ["O", 0.1199, 0.8159, 0.4077], ["O", 0.7179, 0.9108, 0.1058], ["Sn", 0.0204, 0.7834, 0.7527], ["Hf", 0.6895, 0.7939, 0.7784], ["O", 0.6433, 0.1567, 0.2045], ["O", 0.7873, 0.4333, 0.9826], ["O", 0.2596, 0.3242, 0.7042], ["Hf", 0.4638, 0.4853, 0.4036], ["O", 0.722, 0.9039, 0.6404], ["O", 0.9344, 0.9425, 0.4666], ["O", 0.799, 0.4273, 0.2065], ["O", 0.0648, 0.4984, 0.1053], ["O", 0.7327, 0.6377, 0.6947], ["Hf", 0.5438, 0.8708, 0.0189], ["O", 0.8921, 0.1655, 0.2017], ["Hf", 0.951, 0.3229, 0.2016], ["Hf", 0.7528, 0.9595, 0.484], ["O", 0.2775, 0.6347, 0.6206], ["O", 0.4865, 0.3974, 0.5807], ["Hf", 0.8684, 0.8191, 0.0286], ["O", 0.3833, 0.1217, 0.2244], ["O", 0.187, 0.1703, 0.0566], ["Hf", 0.7675, 0.4713, 0.3806], ["O", 0.8848, 0.6297, 0.0351], ["O", 0.9429, 0.3714, 0.3752], ["O", 0.8856, 0.5822, 0.4583], ["O", 0.5976, 0.5924, 0.4754], ["O", 0.9761, 0.6119, 0.797], ["O", 0.2957, 0.8493, 0.5429], ["O", 0.0719, 0.4812, 0.6035], ["Hf", 0.5464, 0.1127, 0.8185], ["Sn", 0.764, 0.0843, 0.1023], ["Hf", 0.1996, 0.3651, 0.0479], ["O", 0.7041, 0.1998, 0.7229], ["O", 0.8712, 0.8349, 0.8427], ["O", 0.2837, 0.5001, 0.4482], ["O", 0.814, 0.1737, 0.9532], ["O", 0.1912, 0.7263, 0.8168], ["O", 0.0893, 0.9358, 0.6804], ["O", 0.618, 0.361, 0.3953], ["O", 0.5901, 0.9316, 0.841], ["O", 0.3755, 0.2957, 0.0269], ["O", 0.9328, 0.7589, 0.2231], ["Hf", 0.563, 0.5521, 0.666], ["Hf", 0.2547, 0.6912, 0.4477], ["Hf", 0.0993, 0.4419, 0.4394], ["Sn", 0.3379, 0.7792, 0.7072], ["O", 0.3255, 0.9138, 0.8065], ["O", 0.6756, 0.131, 0.4691], ["O", 0.1869, 0.2847, 0.4635], ["O", 0.0597, 0.7752, 0.0162], ["O", 0.55, 0.0596, 0.0094], ["O", 0.1538, 0.3252, 0.231], ["Hf", 0.5932, 0.7473, 0.3389], ["Hf", 0.7518, 0.3158, 0.849], ["O", 0.5806, 0.9397, 0.3694], ["O", 0.7589, 0.7982, 0.4106], ["Hf", 0.9425, 0.7554, 0.4101], ["O", 0.689, 0.7428, 0.9677], ["Sn", 0.369, 0.1152, 0.0428], ["Sn", 0.3368, 0.245, 0.5767], ["O", 0.9267, 0.9918, 0.0514], ["O", 0.2414, 0.0888, 0.5983], ["O", 0.3627, 0.1304, 0.8544], ["O", 0.5727, 0.2643, 0.9035]]}, "run_times": ["r²SCAN and HSE06 on the channel's crystal in our DFT code (8 atoms): 8 s on 16 vCPUs (Intel Xeon).", "melt, quench and vibrations of the glass with PET-MAD, 6 runs (102 atoms): 1,607 to 2,035 s each on 4 vCPUs (AMD EPYC).", "r²SCAN relaxation of the glass in our DFT code, 6 runs (102 atoms): 215 to 489 s each on 16 vCPUs (AMD EPYC, Intel Xeon).", "levels of the glass in our DFT code, once with HSE06 and twice with dielectric-dependent PBE0, 6 runs (102 atoms): 404 to 1,233 s each on 16 vCPUs (AMD EPYC, Intel Xeon).", "melt and quench of the insulator on the channel with PET-MAD, 10 runs (279 atoms): 1,294 to 2,071 s each on 16 vCPUs (AMD EPYC).", "r²SCAN relaxation of the stack in our DFT code, 10 runs (375 atoms): 292 to 770 s each on 16 vCPUs (AMD EPYC, Intel Xeon)."]}